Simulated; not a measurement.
{"formula": "TlMnCl3", "space_group": "Pm-3m", "property": "relaxed structure and ground state", "method": {"name": "r²SCAN+D3", "program": "dft", "in_general": "The crystal is relaxed with density functional theory in a plane-wave PAW code, using r²SCAN+D3, with spin. That is r²SCAN, a meta-GGA functional, with the D3(BJ) correction for dispersion forces. DFT starts from a learned potential's guess (PET-MAD or PET-OMat) where that lies near the starting structure, and from the starting structure too where the guess goes far. A few collinear magnetic orders are tried wherever a moment survives, and the relaxation keeps the starting symmetry unless such an order lowers it. All this is at 0 K, for perfectly ordered crystals, without zero-point energy, spin–orbit coupling or a Hubbard U. D3 adds an attraction between pairs of atoms, whose strength goes by their elements and their numbers of neighbours. It is used with Becke–Johnson damping and without its three-body term. D4 has one, but its pair terms differ too, since they depend on charges and have other fitted numbers. In the binding between layers, chains or molecules, that difference outweighed the triples in about half of 38 crystals that we compared. For some elements the pairs' strength can change abruptly with the number of neighbours, which put steps of up to 75 meV per atom in the energies of their measured crystals as we scaled the cells. Such steps turned up with Cr, Mn, Fe, Co, Ni, Ge, Mo, Tc, Ru, Pd, In, Sn, W, Re, Tl and Pb, though seldom with some of them.", "caveats": ["Spin–orbit coupling, which is left out, may narrow this gap. In our tests on 202 insulators with thallium, pooled over methods from PBE and r²SCAN to hybrids and G₀W₀, it took 0.15 eV off the gap in the median, and up to 1.0."]}, "notes": ["The dispersion term of r²SCAN+D3 can change abruptly with an atom's number of neighbours. As we scaled measured crystals' cells, this put steps of up to 75 meV per atom in the energies of some with Mn, and of up to 6 meV per atom in the energies of some with Tl. We didn't check this crystal or its elements' references for such a step. One could make its cell and energy wrong."], "caution": "Some of these results are doubtful; see the notes after them.", "values": {"volume_Å3_per_atom": 25.18, "density_g_per_cm3": 4.82, "formation_energy_eV_per_atom": -1.544, "band_gap_eV": 3.68, "least_direct_gap_eV": 3.68, "magnetic_order": "antiferromagnetic", "net_spin_moment_μB_per_formula_unit": 0.0, "largest_atomic_spin_moment_μB": 4.38}, "structure": {"cell": {"a": 5.012}, "sites": [["Tl", "1a", 0, 0, 0], ["Mn", "1b", 0.5, 0.5, 0.5], ["Cl", "3c", 0, 0.5, 0.5]], "relaxed_in": "r²SCAN+D3", "starting_structure": "a calculated one from the Materials Project", "before_relaxation": {"space_group": "Pm-3m", "cell": {"a": 5.069}, "sites": [["Tl", "1a", 0, 0, 0], ["Mn", "1b", 0.5, 0.5, 0.5], ["Cl", "3c", 0, 0.5, 0.5]]}}, "notes_on_the_results": {"notes": ["Relaxed TlMnCl₃: space group Pm-3m, 5 atoms in the primitive cell, 25.18 Å³ per atom, 4.82 g/cm³", "Neighbours: Tl has 12 Cl at 3.54 Å [TlCl₁₂ cuboctahedron]. Mn has 6 Cl at 2.51 Å [MnCl₆ octahedron]. Cl has 2 Mn at 2.51 Å (180° apart) and 4 Tl at 3.54 Å.", "Formation energy: −1.544 eV per atom, from hcp Tl (space group P6_3/mmc), antiferromagnetic δ-Mn (space group Im-3m, not its usual form) and Cl₂ molecules.", "D3's coefficients for Mn and Tl aren't steady in this crystal. As its lengths go from 85% to 102%, their change moves D3's energy by 63 meV per atom, by the program s-dftd3. In our tests of HSE06+D3, crystals in which it moved by over 8 meV per atom typically came out 2% larger in volume than in r²SCAN+rVV10, and others 3% smaller. So this cell and its energy may be false.", "Magnetism: antiferromagnetic, with no net moment. Spins are opposed in all of the Mn–Mn pairs at 5.01 Å and in none at 7.09 Å. The spins form alternating (111) layers, 2.9 Å apart. The pairs that Cl bridges at over 140° are Mn–Cl–Mn at 5.01 Å (180°), all opposed. The moments within atomic spheres, whose radii are about 0.4 of each atom's shortest bond and so grow with it, are Mn ±4.38 μB.", "This is the lowest state found from four collinear starts. On the structure relaxed from parallel spins, rougher runs with fewer k-points give the states these energies in meV per Mn, by the share of Mn–Mn pairs that are opposed: this order (all at 5.02 Å), −71; 2/3 at 5.02 Å, −52; 1/3 at 5.02 Å, −28; parallel, 0. With each relaxed and with the full k-points, this state lies 72 meV per Mn below parallel spins.", "Band gap (r²SCAN+D3): 3.68 eV, direct. That is in the zone of the magnetic cell, which is twice as large as the crystal's primitive cell and folds its bands. Spin–orbit coupling, which is left out, may narrow this gap. In our tests on 202 insulators with thallium, pooled over methods from PBE and r²SCAN to hybrids and G₀W₀, it took 0.15 eV off the gap in the median, and up to 1.0."], "on_the_method": {"caveats": ["D3's coefficients for Mn and Tl aren't steady in this crystal. As its lengths go from 85% to 102%, their change moves D3's energy by 63 meV per atom, by the program s-dftd3. In our tests of HSE06+D3, crystals in which it moved by over 8 meV per atom typically came out 2% larger in volume than in r²SCAN+rVV10, and others 3% smaller. So this cell and its energy may be false.", "D3's coefficients change steeply with this crystal's size, which may have given it a false cell, energy, modulus or magnetic order."]}}, "run_times": {"this_calculation": ["The learned potential PET-OMat, first guess at the structure, which DFT may not use (5 atoms): 7 s on 4 vCPUs (AMD EPYC).", "r²SCAN+D3 single point, 6 runs (spin-polarised): from 4 s (10 atoms, 3×3×3 k-mesh, light settings) to 5 s (10 atoms, 32 k-points, light settings) on 4 vCPUs (AMD EPYC), summing to 27 s.", "r²SCAN+D3 relaxation, 3 runs (spin-polarised): from 6 s (5 atoms, 5×5×5 k-mesh, 4 steps) to 8 s (10 atoms, 4×4×4 k-mesh, 5 steps) on 4 vCPUs (AMD EPYC), summing to 21 s.", "r²SCAN+D3 relaxation (10 atoms, 6×6×6 k-mesh, spin-polarised, 2 steps): 4 s on 16 vCPUs (Intel Xeon).", "r²SCAN+D3 single point with band energies, 2 runs (10 atoms, 6×6×6 k-mesh, spin-polarised): 7 s (bands at 3 k-points) and 10 s (bands at 20 k-points) on 4 vCPUs (AMD EPYC).", "s-dftd3, D3 dispersion energies at several volumes (5 atoms): 1 s on 4 vCPUs (AMD EPYC).", "Together these used 5.9 vCPU-minutes."]}}